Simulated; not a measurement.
{"step": "MoCl4* → MoCl3* + Cl*", "covered_by": "NH*, 8 in the cell, or 7.1 a nm²", "face": "Mo(110)", "about": "Part of a network of reactions for the thermal atomic layer deposition of Mo on itself. The slab was cut from the crystal at rev-vdW-DF2's lattice (a = 3.149 Å), and is 6.7 Å thick, with its lowest 50% of atoms held. In rev-vdW-DF2's tests of this slab with Cl, CO and an adatom, a finer k-mesh than the energies' moved an energy of adsorption by up to 0.03 eV (1.5%), a wider cell (where the site was the same) by 0.02 eV (0.8%), and more held layers by 0.02 eV (0.9%), where the percentages are of those energies' mean size. ", "method": "Plane-wave PAW DFT in our DFT code. rev-vdW-DF2 made the structures and vibrations, from starts that learned potentials proposed, and r²SCAN+rVV10, optB88-vdW and RPBE are single points on those structures. optB88-vdW is close kin to rev-vdW-DF2, so their agreement shows little. RPBE has no dispersion, so it binds large fragments too weakly, to the slab and to each other. A star marks what is adsorbed. Energies are electronic, with no zero-point energy unless they say so. PET-MAD ran with D3 dispersion. The slab is Mo64, with its lowest 32 atoms held, in a cell of 1.12 nm² by 22.5 Å, with a dipole correction. Its k-mesh is 2×2 shifted for structures and 3×3 for energies, which are extrapolated from a Gaussian smearing of 0.2 eV. Each energy had a search for lower electronic states. rev-vdW-DF2's also tested for a magnet, and the other methods have spin only where it found one. In a bond or a structure the slab's atoms are marked (s) and the layer's (l), and z is from the slab's highest atom under the layer alone. Atoms count as bonded within 1.22 times the sum of their covalent radii plus 0.1 Å, and hollows of different stacking aren't told apart. Wavenumbers are with the slab held still, so by the reduced mass the stretch of a bond to one of its atoms is too low, by up to about half where that atom is much the lighter. The layer is held still too, so the stretch of a heavy atom's bond to one of its light atoms can be several times too low. The layer's copies are spectators, and whatever the equation names is added to them. Every structure has that same count, which stay whole on the slab but are arranged anew, and its energy is taken against the layer alone, as its own search arranged it, which needn't be the lowest way. What is added can squeeze the spectators into the rest of a small cell, which can cost more than on a wide face at this coverage. Only a metal atom that is added, bare or in a complex, may bond to spectators, and not if one of its ligands is their like. Any other bond to one counts as another species, and so as another step. Whether such a layer would form, or last at a process's temperature, isn't tested here. Each reactant and product is at its lowest found, in a cell of its own with the whole layer. But MoCl4* was sought by landing the free molecule, so a lower form may lie behind a barrier. A path may pass through such a form, and the values still count from the given one.", "the_layer_alone_in_rev-vdW-DF2": {"copies_by_their_bonds": {"N to 3 Mo": 6, "N to 4 Mo": 2}}, "search": "The learned potential PET-MAD began 18 scans and 40 guesses with the bonds half made, tried tops in 80 further arrangements of the spectators, and refined the lowest. Another search began from a low pose of MoCl4* that DFT had relaxed. DFT tried only the lowest few paths, and a lower one may exist. Moves between sites, of the spectators too, are taken to be faster than the step.", "known_errors": ["Against 15 barriers of small molecules on Ru, Rh, Ir and NiAl, derived from measurements (three are those of functionals that match molecular beams, one of them RPBE), the mean absolute error was 0.41 eV (46% of the mean size) in rev-vdW-DF2, 0.50 (55%) in r²SCAN+rVV10, 0.35 (39%) in optB88-vdW and 0.16 (18%) in RPBE. On average rev-vdW-DF2 put the 7 from the gas 0.56 eV (77%) too low, the 5 splittings on the surface 0.29 eV (31%) too low and the 3 recombinations 0.28 eV (22%) too high. In rev-vdW-DF2, 29 differences between them of over 0.2 eV (0.87 on average) were 58% off, and 86% had the right sign. So rev-vdW-DF2 missed our pass mark (0.2 eV and 25%, with differences under 50% off and 85% right in sign). RPBE met it. Trends between faces are barely tested. No measured case had a halogen, a precursor or a large ligand, or was on Mo or a silicide.", "In all 26 whole reactions that were checked against tabulated enthalpies (of metal halides, carbonyls and RuO₄), all four methods put the way from the gaseous precursor to the film too far uphill, by a mean 1.6 to 1.9 eV a molecule (47% to 57% of the mean size). Their spread doesn't show this error, and how it's shared among the steps is unknown.", "That check is of clean faces. Among spectators only two values were checked, water's binding among O on Ru and CO's barrier to burning among O on Rh (with 0.44 of a layer, against the measured 0.5), and the mean absolute error was 0.18 eV (20% of the mean size) in rev-vdW-DF2, 0.33 (37%) in r²SCAN+rVV10, 0.18 (21%) in optB88-vdW and 0.27 (30%) in RPBE. These are too few for a pass.", "A lower arrangement may exist. A fragment that is no step's reactant has seldom had such a start.", "Of 161 random states and tops on covered faces, a search twice as long from another seed found one lower by over 0.1 eV for 29 (18%), by 1.12 eV at most, and only a higher one for 25. It found one for 1 of the 2 that had none.", "In 14 random cases with no spin in the narrower cells, VASP's r²SCAN+rVV10 gave the saddles' heights over their two ends within 0.008 eV of this program's on average (1.0% of their mean size), and 0.04 eV at worst."], "outcome": "The top is a saddle that was converged on DFT's forces, with a negative curvature along its mode. DFT relaxations from its two sides gave the structures before and after it. Those could stop at 0.05 eV/Å, so either may be a shelf and no true minimum.", "top_above_the_reactants_eV": {"covered": {"rev-vdW-DF2": 0.31, "r²SCAN+rVV10": 0.36, "optB88-vdW": 0.33, "RPBE": 0.29, "range": "0.07 eV, 22% of their mean size (0.05 eV without RPBE)"}, "clean": {"rev-vdW-DF2": 0.17, "r²SCAN+rVV10": 0.18, "optB88-vdW": 0.17, "RPBE": 0.16}}, "top_above_the_free_molecule_eV": {"covered": {"rev-vdW-DF2": -4.59, "r²SCAN+rVV10": -4.68, "optB88-vdW": -4.47, "RPBE": -2.26, "range": "2.42 eV, 61% of their mean size (0.21 eV without RPBE)", "signs": "agree"}, "clean": {"rev-vdW-DF2": -5.58, "r²SCAN+rVV10": -5.73, "optB88-vdW": -5.47, "RPBE": -3.43}}, "rise_of_the_top_from_the_clean_face_eV": {"r²SCAN+rVV10": 1.05, "optB88-vdW": 1.01, "RPBE": 1.17, "signs": "agree"}, "entrance": "PET-MAD pressed the molecule through the layer onto the slab and lifted it off in several ways, and DFT relaxed only the highest point of the lowest one or two, with the height of its centre held and springs that keep its bonds from stretching far, which can raise it. A point whose layer then moved by over 0.8 Å is passed over, so the easiest way in may be lower. It lay 3.8 Å from the slab, and at -0.66 eV against the free molecule in rev-vdW-DF2. So no clear barrier over the gas was seen, but the potential may hide one further in.", "rates": {"about": "By transition-state theory, at kT/h over the highest in free energy of the top and the two sides, with no tunnelling, diffusion or count of equivalent paths. Where two fragments meet, a constant is per site, and is to be multiplied by both coverages. The adsorbate's atoms vibrate harmonically on a rigid slab, with imaginary modes and those under 50 cm⁻¹ raised to that, which understates the entropy of what is loosely bound. They leave out the layer's own vibrations and the entropy of its arrangements. The products apart have no energy here, so no rise to them is counted.", "°C": [200, 300, 400], "forward": {"rev-vdW-DF2_zero_point_change_to_the_top_eV": -0.01, "rev-vdW-DF2_prefactor_over_the_top_at_300_°C_per_s": "4.1e+12", "log10_rate_constant_per_s": {"rev-vdW-DF2": [9.4, 9.9, 10.3], "r²SCAN+rVV10": [8.8, 9.5, 10.0], "optB88-vdW": [9.1, 9.8, 10.2], "RPBE": [9.6, 10.2, 10.5], "range": [0.8, 0.7, 0.5], "range_without_RPBE": [0.6, 0.4, 0.3]}}, "from_the_gas": {"about": "Of an ideal gas that is trapped at every collision, and then either leaves or takes this step, on 15 sites a nm². It assumes a free way to where the path begins, which may be a ready hole in the layer, so the real chance may be orders of magnitude lower.", "collisions_per_site_and_s_at_10_Pa": [5200.0, 4800.0, 4400.0], "log10_chance_per_collision_if_the_way_in_is_free": {"rev-vdW-DF2": [0.0, 0.0, 0.0], "r²SCAN+rVV10": [0.0, 0.0, 0.0], "optB88-vdW": [0.0, 0.0, 0.0], "RPBE": [0.0, 0.0, 0.0], "range": [0.0, 0.0, 0.0], "range_without_RPBE": [0.0, 0.0, 0.0]}}}, "in_rev-vdW-DF2": {"apart": {"MoCl4*": "Mo to 3 Mo; Cl to 1 Mo; Cl to 3 Mo; Cl to 2 Mo"}, "along_the_path": {"before": {"eV_against_the_top_on_the_structures_mesh": -0.3, "parting_Mo1–Cl4_Å": 2.58, "bonded": "Mo to 3 Mo; Cl to 1 Mo; Cl to 3 Mo; Cl to 2 Mo"}, "top": {"eV_against_the_top_on_the_structures_mesh": 0.0, "parting_Mo1–Cl4_Å": 3.19, "bonded": "Mo to 4 Mo; Cl to 1 Mo; Cl to 2 Mo; Cl to 3 Mo"}, "after": {"eV_against_the_top_on_the_structures_mesh": -0.17, "parting_Mo1–Cl4_Å": 3.55, "bonded": "Mo to 4 Mo; Cl to 2 Mo (×2); Cl to 3 Mo"}}, "at_the_top": {"bonds_to_the_slab_Å": {"Mo1–Mo(s)": [2.46, 2.57, 2.82, 3.4], "Cl2–Mo(s)": [2.56], "Cl3–Mo(s)": [2.6, 2.67], "Cl4–Mo(s)": [2.5, 2.51, 2.71]}, "own_bonds_Å": {"Mo1–Cl2": 2.44, "Mo1–Cl3": 2.52, "Mo1–Cl5": 2.37}, "bader_charge_e": -1.54, "bader_charges_e": {"Mo1": 0.8, "Cl2": -0.59, "Cl3": -0.58, "Cl4": -0.57, "Cl5": -0.59}, "work_function_eV": {"the_layer_alone": 3.26, "with_it": 4.35}, "wavenumbers_cm-1": "50i 59 70 76 90 114 123 159 170 196 206 234 247 269 313", "to_the_nearest_spectators_Å": ["Cl3–N(l) 3.13", "Cl4–N(l) 3.23", "Cl2–N(l) 3.23"], "structure_Å": "Mo1 0.00 0.00 1.85; Cl2 -1.63 -1.69 2.48; Cl3 -0.69 2.41 2.08; Cl4 2.23 -2.28 1.86; Cl5 1.47 0.39 3.66; Mo(s) -1.54 -1.39 -0.06; Mo(s) -2.53 1.14 -0.13; Mo(s) 1.09 -1.24 -0.13; Mo(s) 0.14 1.33 -0.22; Mo(s) -1.04 3.80 -0.08; Mo(s) 3.87 -1.19 -0.01; Mo(s) 2.22 -3.83 -0.10; N(l) 0.21 5.18 0.92; N(l) 5.39 -2.26 1.19; N(l) -3.86 0.26 1.17"}}, "notes": ["Where a top lies below the reactants or the products, the barrier is only the rise to the higher of those."], "doubts": ["Some of these results are doubtful; see the notes after them."], "notes_on_the_results": {"doubts": ["On PET-MAD 7 of 56 starts of MoCl4* broke up, so it may split where it reaches the slab, as most of those starts put it in a ready hole in the layer. Its state is only the lowest that stayed whole.", "In rev-vdW-DF2 4 of 5 starts of MoCl4* on the clean face didn't stay as they were. The lowest of those became MoCl2* + 2 Cl*, 0.98 eV below the given state, which may be short-lived.", "On PET-MAD 63 of 64 starts of MoCl4* on the clean face broke up, so it may split as it lands. Its state is only the lowest that stayed whole."]}, "run_times": ["a search for a fragment's layers with the learned potential PET-MAD (100 atoms): 1,037 s on 16 vCPUs (AMD EPYC).", "anneals by molecular dynamics, and relaxations with a learned potential, and not DFT (80 atoms): 88 s on one shared H100.", "relaxations with a learned potential, and not DFT (80 atoms): 1 s on one shared H100.", "rev-vdW-DF2 relaxation of a slab in our DFT code, 5 runs (80 atoms): 45 to 110 s each on 16 vCPUs (AMD EPYC, Intel Xeon).", "rev-vdW-DF2 single point on a slab in our DFT code, with a search for lower electronic states, 3 runs (80 to 85 atoms): 21 to 372 s each on 16 vCPUs (AMD EPYC, Intel Xeon).", "a search for a fragment's poses with the learned potential PET-MAD (69 atoms): 373 s on 16 vCPUs (AMD EPYC).", "a search for a step's saddles with the learned potential PET-MAD, 4 runs (69 to 85 atoms): 458 to 1,092 s each on 16 vCPUs (AMD EPYC, Intel Xeon).", "a search for a fragment's poses among spectators with the learned potential PET-MAD (85 atoms): 464 s on 16 vCPUs (AMD EPYC).", "rev-vdW-DF2 search for a saddle and its ends in our DFT code, with the learned potential PET-MAD choosing the steps, 3 runs (85 atoms): 1,130 to 1,805 s each on 16 vCPUs (AMD EPYC, Intel Xeon).", "r²SCAN+rVV10 single point on a slab in our DFT code, with a search for lower electronic states, 2 runs (80 to 85 atoms): 154 to 228 s each on 16 vCPUs (AMD EPYC, Intel Xeon).", "optB88-vdW single point on a slab in our DFT code, with a search for lower electronic states, 2 runs (80 to 85 atoms): 39 to 78 s each on 16 vCPUs (AMD EPYC, Intel Xeon).", "RPBE single point on a slab in our DFT code, with a search for lower electronic states, 2 runs (80 to 85 atoms): 37 to 57 s each on 16 vCPUs (AMD EPYC, Intel Xeon).", "rev-vdW-DF2 force constants of an adsorbate by finite differences in our DFT code (85 atoms): 459 s on 16 vCPUs (Intel Xeon)."]}